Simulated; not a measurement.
{"series": "on W(110), with half a layer of O in threefold hollows (2×1): HfL₄ dissociates at its bond to L", "what_changes": "the ligand L", "about": "These values are gathered from the members' own records, and the series may have further members that aren't given here. A pair of members is compared in the methods that have both. The methods disagree on it if two put it in opposite orders, each by more than any stated margin, and it's otherwise too close to tell if one is within that margin. Signs are counted likewise. A percentage is null where the mean size is within the margin. Agreement between methods doesn't show that they're right.", "quantities": [{"quantity": "the barrier from the lowest earlier minimum on the surface to the saddle, in eV", "methods_and_checks": ["Plane-wave PAW DFT on slabs in the DFT code, with no zero-point terms. A learned potential proposed the structures, r²SCAN+rVV10 converged them, and any other method is a single point on those. This sort of step missed our check against measurements. Against 10 barriers from the gas to the dissociation of H₂, CH₄ and NH₃ on elemental metals, derived from experiments, r²SCAN+rVV10 was off by 0.34 eV on average (55% of their mean size), and too low in 9. Of 24 differences over 0.3 eV between those cases, r²SCAN+rVV10 had the right sign in 24, and was off by 0.26 eV (35%) on average. Most of the references are for a rigid face, where ours relaxes. That of H₂ on Ru is on the way in from the gas, where ours is a later saddle. No precursor was checked. RPBE has no dispersion term, so can put a state that dispersion binds, as it does a large adsorbed molecule, far too high. The methods' agreement is therefore also counted without it."], "members": [{"member": "Cl", "r²SCAN+rVV10": 0.02, "rev-vdW-DF2": 0.03, "RPBE": 0.12}, {"member": "NMe₂", "note": "Its own record lists a doubt. Its path starts with one bond already parted, for which no saddle was located.", "r²SCAN+rVV10": 0.03, "rev-vdW-DF2": 0.03, "RPBE": 0.06}], "agreement": {"margin": 0.03, "all methods but RPBE": {"on_each_member's_sign": {"agree": 0, "disagree": 0, "too_close_to_tell": 2}, "on_each_pair's_order": {"agree": 0, "disagree": 0, "too_close_to_tell": 1}}, "all methods": {"on_each_member's_sign": {"agree": 0, "disagree": 0, "too_close_to_tell": 2}, "on_each_pair's_order": {"agree": 0, "disagree": 0, "too_close_to_tell": 1}}, "rev-vdW-DF2 against r²SCAN+rVV10": {"on_each_member's_sign": {"agree": 0, "disagree": 0, "too_close_to_tell": 2}, "on_each_pair's_order": {"agree": 0, "disagree": 0, "too_close_to_tell": 1}, "mean_difference": 0.005, "mean_absolute_difference_as_percent_of_the_mean_size": null, "mean_absolute_difference_in_changes_between_members_as_percent_of_their_mean_size": null}, "RPBE against r²SCAN+rVV10": {"on_each_member's_sign": {"agree": 0, "disagree": 0, "too_close_to_tell": 2}, "on_each_pair's_order": {"agree": 0, "disagree": 0, "too_close_to_tell": 1}, "mean_difference": 0.065, "mean_absolute_difference_as_percent_of_the_mean_size": null, "mean_absolute_difference_in_changes_between_members_as_percent_of_their_mean_size": null}}}, {"quantity": "the largest rise on the whole way from the reactants to the products, any desorption included, in eV", "methods_and_checks": ["Plane-wave PAW DFT on slabs in the DFT code, with no zero-point terms. A learned potential proposed the structures, r²SCAN+rVV10 converged them, and any other method is a single point on those. This sort of step missed our check against measurements. Against 10 barriers from the gas to the dissociation of H₂, CH₄ and NH₃ on elemental metals, derived from experiments, r²SCAN+rVV10 was off by 0.34 eV on average (55% of their mean size), and too low in 9. Of 24 differences over 0.3 eV between those cases, r²SCAN+rVV10 had the right sign in 24, and was off by 0.26 eV (35%) on average. Most of the references are for a rigid face, where ours relaxes. That of H₂ on Ru is on the way in from the gas, where ours is a later saddle. No precursor was checked. RPBE has no dispersion term, so can put a state that dispersion binds, as it does a large adsorbed molecule, far too high. The methods' agreement is therefore also counted without it."], "members": [{"member": "Cl", "r²SCAN+rVV10": 0.02, "rev-vdW-DF2": 0.03, "RPBE": 0.2}, {"member": "NMe₂", "note": "Its own record lists a doubt. Its path starts with one bond already parted, for which no saddle was located.", "r²SCAN+rVV10": 0.03, "rev-vdW-DF2": 0.03, "RPBE": 1.03}], "agreement": {"margin": 0.03, "all methods but RPBE": {"on_each_member's_sign": {"agree": 0, "disagree": 0, "too_close_to_tell": 2}, "on_each_pair's_order": {"agree": 0, "disagree": 0, "too_close_to_tell": 1}}, "all methods": {"on_each_member's_sign": {"agree": 0, "disagree": 0, "too_close_to_tell": 2}, "on_each_pair's_order": {"agree": 0, "disagree": 0, "too_close_to_tell": 1}}, "rev-vdW-DF2 against r²SCAN+rVV10": {"on_each_member's_sign": {"agree": 0, "disagree": 0, "too_close_to_tell": 2}, "on_each_pair's_order": {"agree": 0, "disagree": 0, "too_close_to_tell": 1}, "mean_difference": 0.005, "mean_absolute_difference_as_percent_of_the_mean_size": null, "mean_absolute_difference_in_changes_between_members_as_percent_of_their_mean_size": null}, "RPBE against r²SCAN+rVV10": {"on_each_member's_sign": {"agree": 0, "disagree": 0, "too_close_to_tell": 2}, "on_each_pair's_order": {"agree": 0, "disagree": 0, "too_close_to_tell": 1}, "mean_difference": 0.59, "mean_absolute_difference_as_percent_of_the_mean_size": null, "mean_absolute_difference_in_changes_between_members_as_percent_of_their_mean_size": null}}}, {"quantity": "the saddle's energy from the gas, in eV", "methods_and_checks": ["Plane-wave PAW DFT on slabs in the DFT code, with no zero-point terms. A learned potential proposed the structures, r²SCAN+rVV10 converged them, and any other method is a single point on those. This sort of step missed our check against measurements. Against 10 barriers from the gas to the dissociation of H₂, CH₄ and NH₃ on elemental metals, derived from experiments, r²SCAN+rVV10 was off by 0.34 eV on average (55% of their mean size), and too low in 9. Of 24 differences over 0.3 eV between those cases, r²SCAN+rVV10 had the right sign in 24, and was off by 0.26 eV (35%) on average. Most of the references are for a rigid face, where ours relaxes. That of H₂ on Ru is on the way in from the gas, where ours is a later saddle. No precursor was checked. RPBE has no dispersion term, so can put a state that dispersion binds, as it does a large adsorbed molecule, far too high. The methods' agreement is therefore also counted without it."], "members": [{"member": "Cl", "r²SCAN+rVV10": -2.16, "rev-vdW-DF2": -1.73, "RPBE": 0.2}, {"member": "NMe₂", "note": "Its own record lists a doubt. Its path starts with one bond already parted, for which no saddle was located.", "r²SCAN+rVV10": -3.02, "rev-vdW-DF2": -2.43, "RPBE": 1.03}], "agreement": {"margin": 0.03, "all methods but RPBE": {"on_each_member's_sign": {"agree": 2, "disagree": 0}, "on_each_pair's_order": {"agree": 1, "disagree": 0}}, "all methods": {"on_each_member's_sign": {"agree": 0, "disagree": 2}, "on_each_pair's_order": {"agree": 0, "disagree": 1}}, "rev-vdW-DF2 against r²SCAN+rVV10": {"on_each_member's_sign": {"agree": 2, "disagree": 0}, "on_each_pair's_order": {"agree": 1, "disagree": 0}, "mean_difference": 0.51, "mean_absolute_difference_as_percent_of_the_mean_size": 19.7, "mean_absolute_difference_in_changes_between_members_as_percent_of_their_mean_size": 18.6}, "RPBE against r²SCAN+rVV10": {"on_each_member's_sign": {"agree": 0, "disagree": 2}, "on_each_pair's_order": {"agree": 0, "disagree": 1}, "mean_difference": 3.21, "mean_absolute_difference_as_percent_of_the_mean_size": 123.7, "mean_absolute_difference_in_changes_between_members_as_percent_of_their_mean_size": 196.5}}}, {"quantity": "the reaction energy, in eV", "methods_and_checks": ["Plane-wave PAW DFT on slabs in the DFT code, with no zero-point terms. A learned potential proposed the structures, r²SCAN+rVV10 converged them, and any other method is a single point on those. This sort of step missed our check against measurements. Against 10 barriers from the gas to the dissociation of H₂, CH₄ and NH₃ on elemental metals, derived from experiments, r²SCAN+rVV10 was off by 0.34 eV on average (55% of their mean size), and too low in 9. Of 24 differences over 0.3 eV between those cases, r²SCAN+rVV10 had the right sign in 24, and was off by 0.26 eV (35%) on average. Most of the references are for a rigid face, where ours relaxes. That of H₂ on Ru is on the way in from the gas, where ours is a later saddle. No precursor was checked. RPBE has no dispersion term, so can put a state that dispersion binds, as it does a large adsorbed molecule, far too high. The methods' agreement is therefore also counted without it."], "members": [{"member": "Cl", "r²SCAN+rVV10": -2.55, "rev-vdW-DF2": -2.11, "RPBE": -0.17}, {"member": "NMe₂", "note": "Its own record lists a doubt.", "r²SCAN+rVV10": -3.62, "rev-vdW-DF2": -3.05, "RPBE": 0.25}], "agreement": {"margin": 0.03, "all methods but RPBE": {"on_each_member's_sign": {"agree": 2, "disagree": 0}, "on_each_pair's_order": {"agree": 1, "disagree": 0}}, "all methods": {"on_each_member's_sign": {"agree": 1, "disagree": 1}, "on_each_pair's_order": {"agree": 0, "disagree": 1}}, "rev-vdW-DF2 against r²SCAN+rVV10": {"on_each_member's_sign": {"agree": 2, "disagree": 0}, "on_each_pair's_order": {"agree": 1, "disagree": 0}, "mean_difference": 0.505, "mean_absolute_difference_as_percent_of_the_mean_size": 16.4, "mean_absolute_difference_in_changes_between_members_as_percent_of_their_mean_size": 12.1}, "RPBE against r²SCAN+rVV10": {"on_each_member's_sign": {"agree": 1, "disagree": 1}, "on_each_pair's_order": {"agree": 0, "disagree": 1}, "mean_difference": 3.12, "mean_absolute_difference_as_percent_of_the_mean_size": 101.3, "mean_absolute_difference_in_changes_between_members_as_percent_of_their_mean_size": 139.3}}}]}